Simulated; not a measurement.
{"formula": "Na3CeI4Br2", "space_group": "C2", "property": "electric field gradients and quadrupole couplings", "method": {"name": "r²SCAN+U (U = 1 eV on Ce)", "program": "dft", "known_error": "In our tests on 74 crystals, none a known magnet or with a U, 83 quadrupole couplings lay typically 10% from the measured ones, but small ones can be far off, and in four salts with nearly degenerate d orbitals Fe's Mössbauer splittings were mostly 1.6 to 3 times too large."}, "notes": ["The gradients are for atoms at rest. Vzz is the tensor's principal value of largest size. A coupling is the size of eQVzz/h, for the isotope's tabulated quadrupole moment Q (Stone, IAEA, INDC(NDS)-0833, 2021). A site's number counts its element's sites in the structure's order.", "Spin–orbit coupling is left out, which can move the gradients at and beside Ce and I. In our tests it moved some heavy elements' by next to nothing, and Bi's in Bi₂Se₃ by over half.", "The gradients are those of the magnetic state, whose order, uneven filling of the orbitals or slight distortion can give a site a gradient or an asymmetry that the structure's symmetry forbids. Where it makes a site's atoms differ, the largest is given. An NQR line leaves out the hyperfine field of that order, which would split it.", "The remaining notes are on the crystal's structure and ground state.", "In our tests on UO₂, CeO₂ and CeF₃, the gap in r²SCAN+U was about 1 to 3 eV too narrow (against the measured gaps in Chen and Kaltsoyannis, J. Phys. Chem. C 126, 11426, 2022; Lukens et al., Chemical Science, 2023; and Itoh et al., Journal of Luminescence, 2009).", "r²SCAN+U can choose the wrong magnetic order, or give one to a crystal that really has none."], "caution": "The crystal's structure or ground state is in some doubt; see the notes after the results.", "values": {"sites": {"Na1": {"Vzz_1e21_V_per_m2": 0.08, "asymmetry": 0.54, "isotope": "23Na", "quadrupole_coupling_size_MHz": 0.2, "highest_NQR_line_MHz": 0.105}, "Na2": {"Vzz_1e21_V_per_m2": 0.35, "asymmetry": 0.08, "isotope": "23Na", "quadrupole_coupling_size_MHz": 0.887, "highest_NQR_line_MHz": 0.444}, "Na3": {"Vzz_1e21_V_per_m2": -0.2, "asymmetry": 0.33, "isotope": "23Na", "quadrupole_coupling_size_MHz": 0.514, "highest_NQR_line_MHz": 0.262}, "Ce": {"Vzz_1e21_V_per_m2": null}, "I1": {"Vzz_1e21_V_per_m2": -6.03, "asymmetry": 0.74, "isotope": "127I", "quadrupole_coupling_size_MHz": 100, "highest_NQR_line_MHz": 27.7}, "I2": {"Vzz_1e21_V_per_m2": -7.33, "asymmetry": 0.62, "isotope": "127I", "quadrupole_coupling_size_MHz": 122, "highest_NQR_line_MHz": 34.4}, "Br": {"Vzz_1e21_V_per_m2": 7.85, "asymmetry": 0.25, "Vzz_axis": "along its bonds to Ce and Na", "isotope": "79Br", "quadrupole_coupling_size_MHz": 58.6, "highest_NQR_line_MHz": 29.6}}}, "structure": {"cell": {"a": 7.823, "b": 13.281, "c": 7.824, "beta": 111.05}, "sites": [["Na", "2a", 0, 0, 0], ["Na", "2a", 0, 0.3378, 0], ["Na", "2b", 0, 0.8568, 0.5], ["Ce", "2a", 0, 0.6583, 0], ["I", "4c", 0.2391, 0.6697, 0.7504], ["I", "4c", 0.248, 0.8285, 0.2542], ["Br", "4c", 0.2465, 0.4995, 0.213]], "relaxed_in": "r²SCAN+U (U = 1 eV on Ce)", "starting_structure": "a calculated one, made by putting other elements into a structure from the Materials Project or the Crystallography Open Database and relaxing it with the learned potential PET-OMat"}, "ground_state": {"method": "r²SCAN+U", "program": "dft", "energy_above_hull_meV_per_atom": 16, "magnetic_order": "ferromagnetic", "kind_of_order_is_decided_in_this_method": false}, "notes_on_the_results": {"notes": ["In 10²¹ V/m², Vzz comes out as +1.24 (asymmetry 0.10) at Ce. That isn't given as a value, since the f shell may be partly filled, and this calculation can't be relied on for which of its orbitals are filled.", "By Löwdin's projections, Br's p orbital along the axis of Vzz holds 1.80 electrons, and the two across it 1.89 each on average. These counts move charge from anions to cations, so they compare only between sites with like neighbours, and to about 0.03 electron. In our tests an imbalance of under 0.2 electron followed the gradient poorly.", "The remaining notes are on the crystal's structure and ground state.", "The magnetic order is undecided, since the lowest states are too close to rank with confidence. The spins lie 7.7 Å or more apart and hardly couple, so they would be paramagnetic at all but the lowest temperatures.", "The electrons with a U may settle in several states, and this is the lowest that a search found in this cell."]}, "run_times": {"this_property": ["r²SCAN+U single point with electric field gradients (10 atoms, 180 k-points, spin-polarised): 80 s on 16 vCPUs (Intel Xeon).", "r²SCAN+U single point (10 atoms, 180 k-points, spin-polarised): 37 s on 16 vCPUs (AMD EPYC).", "Together these used 31 vCPU-minutes."]}}